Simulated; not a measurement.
{"subject": "Segregation of Ni to the coincidence interface of Cu(111) with Ti(0001)", "series": ["Guests at the coincidence interface of Cu(111) with Ti(0001), in which the guest changes", "Ni at the interfaces of Cu (fcc), in which the other material or the faces that meet changes"], "method": "Plane-wave PAW r²SCAN, at a cutoff of 480 eV, with no spin–orbit coupling, zero-point energy or entropy. The periodic cell has 120 sites and one guest for every 0.66 nm² of the interface, 8.8 Å from its images. Its size is fixed, and its second interface, whose atoms are held, is 14.7 Å away across the Cu. The learned potential PET-MAD proposed forms at the interface from 19 starts. r²SCAN relaxed 6 of those forms, mostly the likeliest to be lowest. The perfect crystal, in a cell of 108 sites, was searched likewise. The starts had the guest both on sites and in holes, and an atom that it replaces goes to the perfect crystal. A guest beside a vacancy wasn't tried, and a large one may lie lower there. Nor was it tried on the sites of the Ti or inside that, where it may lie lower. Relaxations ran to 0.015 eV/Å, looser than the program's default, on 6 k-points with a Gaussian smearing of 0.25 eV. Each energy is a single point on 35 k-points, at a smearing of 0.15 eV, with a search for lower electronic states, extrapolated to no smearing. In those the program solves a few k-points and interpolates to the rest, which isn't its default, and the search's trials take a coarser mesh. The other cells' meshes are about as dense. The other methods are such single points on r²SCAN's lowest structures, scaled to their own volume of Cu: PBEsol (360 eV, lengths × 0.9964) and RPBE (360 eV, lengths × 1.0269). Neighbours are an element's atoms up to 1.25 times as far as its nearest. A Bader charge is left out where the program warned that the basins are ill-defined. A segregation energy is a form's energy less that of the guest's lowest form in the perfect crystal, so a negative one means that the interface binds it. Whether the guest would dissolve or precipitate isn't tested.", "known_errors": "In our tests on 6 cases at interfaces, twice the area moved the lowest segregation energy by 0.04 eV on average (8% of the mean size, and at most 0.11 eV), and the change in the work of separation by 0.07 eV on average (8% of the mean size, and at most 0.18 eV). Harder searches on other potentials found a form over 0.05 eV lower, in the bulk or at the interface, in none of 20 random cases, and on the faces in 4 of 20. None of those tests had a compound wire or SiO2. ", "lab_check": "Too few measurements could be compared to pass or fail our segregation energies at interfaces. Against the only one, a loosely measured enthalpy at Al's interface with Al₂O₃, r²SCAN bound the guest too weakly, by 57% of the measured size.", "clean_interface": {"method": "r²SCAN", "surface_cells_of_wire_and_partner": [4, 3], "angle_between_their_shortest_lattice_vectors_deg": 30.0, "wire_strain_percent": 0, "partner_principal_strains_percent": [-0.6, -0.6], "wire_thickness_A": 14.7, "partner_thickness_A": 9.2, "wire_atoms_in_a_full_layer": 12, "wire_atoms_added_at_the_interface": 0, "wires_outer_layers": [{"atoms": 12, "spacing_from_the_partners_first_layer_A": 2.27}], "pairs_across_the_interface": {"Cu-Ti": {"shortest_A": 2.49, "within_3.5_A": {"pairs_per_nm2": 54.2, "mean_A": 2.88}}}, "work_of_separation_J_m2": 3.37, "work_of_parting_one_layer_within_the_wire_J_m2": 2.93, "found_by": "learned potentials' searches over translations and the number of the wire's atoms, with the lowest forms relaxed in r²SCAN. The orientation and termination were chosen, and the interface was kept sharp."}, "in_the_perfect_crystal": [{"form": "in place of Cu", "r²SCAN": {"site_without_the_guest": {"neighbours": "12 Cu at a mean 2.53 Å", "Voronoi_volume_A3": 11.4}, "guest_to_neighbours_A": {"Cu": [2.51, 2.51, 2.52, 2.52, 2.52, 2.52, 2.52, 2.52, 2.52, 2.52, 2.52, 2.52]}, "guest_Voronoi_volume_A3": 11.3, "largest_move_of_the_host_A": 0.01, "guest_Bader_charge_e": -0.08}}], "at_the_interface": [{"form": "in place of Cu, 1.1 Å from the plane (the roomiest site)", "such_places_per_nm2": 13.55, "r²SCAN": {"site_without_the_guest": {"neighbours": "9 Cu at a mean 2.54 Å and 1 Ti at a mean 2.49 Å", "Voronoi_volume_A3": 12.5}, "guest_to_neighbours_A": {"Ti": [2.31], "Cu": [2.41, 2.51, 2.53, 2.53, 2.55, 2.56, 2.59, 2.64, 2.65]}, "guest_Voronoi_volume_A3": 12.2, "largest_move_of_the_host_A": 0.07, "segregation_energy_eV": -0.31}}, {"form": "in place of Cu, 1.1 Å from the plane", "such_places_per_nm2": 4.52, "r²SCAN": {"site_without_the_guest": {"neighbours": "9 Cu at a mean 2.55 Å and 3 Ti at a mean 2.75 Å", "Voronoi_volume_A3": 12.3}, "guest_to_neighbours_A": {"Cu": [2.42, 2.42, 2.42, 2.63, 2.63, 2.64, 2.68, 2.68, 2.68], "Ti": [2.61, 2.62, 2.63]}, "guest_Voronoi_volume_A3": 12.1, "largest_move_of_the_host_A": 0.04, "segregation_energy_eV": -0.27}}, {"form": "in place of Cu, 3.2 Å from the plane", "such_places_per_nm2": 4.52, "r²SCAN": {"site_without_the_guest": {"neighbours": "12 Cu at a mean 2.53 Å", "Voronoi_volume_A3": 11.5}, "guest_to_neighbours_A": {"Cu": [2.49, 2.5, 2.5, 2.51, 2.51, 2.51, 2.52, 2.53, 2.53, 2.54, 2.54, 2.54]}, "guest_Voronoi_volume_A3": 11.3, "largest_move_of_the_host_A": 0.03, "guest_Bader_charge_e": -0.1, "segregation_energy_eV": -0.02}}, {"form": "in place of Cu, 3.2 Å from the plane (the tightest site)", "such_places_per_nm2": 13.55, "r²SCAN": {"site_without_the_guest": {"neighbours": "12 Cu at a mean 2.54 Å", "Voronoi_volume_A3": 11.5}, "guest_to_neighbours_A": {"Cu": [2.49, 2.5, 2.5, 2.5, 2.5, 2.51, 2.51, 2.53, 2.53, 2.53, 2.56, 2.58]}, "guest_Voronoi_volume_A3": 11.3, "largest_move_of_the_host_A": 0.04, "segregation_energy_eV": 0.01}}, {"form": "near a site of Cu, whose atom it has pushed into a hole, 0.8 Å from the plane", "such_places_per_nm2": 13.55, "r²SCAN": {"site_without_the_guest": {"neighbours": "9 Cu at a mean 2.54 Å and 1 Ti at a mean 2.49 Å", "Voronoi_volume_A3": 12.5}, "guest_off_that_site_A": 0.97, "guest_to_neighbours_A": {"Cu": [2.33, 2.35, 2.37, 2.44, 2.53, 2.56, 2.67], "Ti": [2.41, 2.49]}, "guest_Voronoi_volume_A3": 11.8, "largest_move_of_the_host_but_for_the_pushed_atom_A": 0.95, "segregation_energy_eV": 0.95}}, {"form": "interstitial, 0.5 Å from the plane, towards the Ti", "such_places_per_nm2": 4.52, "r²SCAN": {"nearest_site_of_the_clean_cell_A": 1.84, "guest_to_neighbours_A": {"Ti": [2.22, 2.22, 2.22, 2.66], "Cu": [2.34, 2.34, 2.34]}, "guest_Voronoi_volume_A3": 11.7, "largest_move_of_the_host_A": 0.41, "segregation_energy_eV": 0.98}}], "lowest_form": {"segregation_energy_eV": {"r²SCAN": -0.31, "PBEsol": -0.29, "RPBE": -0.27}, "agreement": "The methods agree on the sign. In r²SCAN, PBEsol and RPBE the interface binds the guest. They span 0.04 eV, or 13% of the largest."}, "cohesion": {"method": "The cell is parted between its two materials by 13 Å of vacuum, with a dipole correction, and relaxed. The change in the work of separation is the guest's energy on the faces less that in its lowest form at the interface (Rice and Wang's measure), so a positive one strengthens it and a negative one embrittles it. This is ideal brittle parting, with no plasticity, and it matters only as far as the guest gathers there. r²SCAN relaxed 7 of the potential's forms on the faces. The two materials stay joined at the cell's second interface.", "lab_check": "This sort missed its lab check, of the sign of a guest's effect on adhesion. With the guest in the lowest form that counted on either face, r²SCAN (in some cases r²SCAN+rVV10) had the right sign in 12 of 13 cases where it lowers a measured adhesion, and in 6 of 11 where it raises one (3 of 11 before we found values on oxides' faces unsound, and stopped counting them). With the guest kept on the wire's face those were 9 of 13 and 9 of 11. Most of the measurements are loose, and a bare face can be far more reactive than a real one.", "doubts": ["Some of these results are doubtful; see the notes after them."], "with_the_guest_on_the_face_of_the_wire": {"form": "in place of Cu, 2.0 Å beneath the outermost plane of the face of Cu", "r²SCAN": {"site_without_the_guest": {"neighbours": "12 Cu at a mean 2.52 Å", "Voronoi_volume_A3": 11.3}, "guest_to_neighbours_A": {"Cu": [2.49, 2.49, 2.49, 2.51, 2.51, 2.52, 2.52, 2.52, 2.52, 2.52, 2.52, 2.52]}, "guest_Voronoi_volume_A3": 11.2, "largest_move_of_the_host_A": 0.03, "guest_Bader_charge_e": -0.06, "change_in_work_function_eV": 0.0, "segregation_energy_eV": 0.03}, "change_in_work_of_separation_eV_per_guest": {"r²SCAN": 0.34, "PBEsol": 0.32, "RPBE": 0.3}, "at_this_coverage": {"r²SCAN": {"J_m2": 0.08, "percent_of_the_clean_work": 2.4}}, "agreement": "The methods agree on the sign. In r²SCAN, PBEsol and RPBE it raises the work of separation of the interface. They span 0.04 eV, or 12% of the largest."}, "with_the_guest_on_the_face_of_the_other_material": {"form": "added, 1.6 Å beyond the outermost plane of the face of Ti", "r²SCAN": {"guest_to_neighbours_A": {"Ti": [2.3, 2.31, 2.54]}, "largest_move_of_the_host_A": 0.18, "change_in_work_function_eV": 0.14, "segregation_energy_eV": 0.17}, "change_in_work_of_separation_eV_per_guest": {"r²SCAN": 0.48, "PBEsol": 0.12, "RPBE": 0.0}, "at_this_coverage": {"r²SCAN": {"J_m2": 0.12, "percent_of_the_clean_work": 3.4}}, "agreement": "In r²SCAN and PBEsol it raises the work of this parting, which isn't the easiest. In RPBE the value is within 0.05 eV of zero. They span 0.48 eV, or 100% of the largest."}, "notes_on_the_results": {"doubts": ["In r²SCAN, PBEsol and RPBE, on the faces, the cell without the guest is magnetic, and the guest can change its moments.", "The clean Cu parts more easily within itself, so this isn't where the joint would break, and its own atoms may also gain by staying on the other face."]}}, "structure": {"about": "The lowest form at the interface, relaxed in r²SCAN, in Å, from the guest outwards. The interface is normal to z.", "cell": [[7.585, 4.379, 0.0], [-7.585, 4.379, 0.0], [0.0, 0.0, 23.902]], "atoms": "Ni 0.00 0.00 0.00; Ti -0.50 0.80 2.11; Cu 1.19 -2.10 -0.04; Cu 2.51 0.18 -0.11; Cu 1.09 2.28 -0.11; Cu -1.43 -2.09 -0.12; Cu -2.54 0.18 -0.10; Cu -0.07 -1.39 -2.15; Cu 1.19 0.81 -2.16; Cu -1.33 2.27 -0.04; Cu -1.30 0.81 -2.16; Ti 2.00 -0.71 2.16; Ti -0.45 -2.14 2.17; Cu 2.44 -1.36 -2.18; Cu -2.62 -1.36 -2.18; Cu -0.09 3.02 -2.18; Ti 2.08 2.23 2.18; Ti -3.04 -0.72 2.18; Cu 3.62 -2.10 -0.11; Cu -0.01 -4.19 -0.10; Ti -0.51 3.67 2.17; Ti -2.98 2.24 2.18; Cu 1.22 -3.56 -2.18; Cu -1.33 -3.56 -2.19; Cu -3.86 -2.11 -0.03; Cu 3.74 0.82 -2.18; Cu 1.19 -0.65 -4.24; Cu -1.33 -0.65 -4.23; Cu -3.86 0.81 -2.19; Cu -0.07 1.54 -4.24; Ti 1.18 0.78 4.39; Ti -1.33 -0.67 4.39; Cu 5.05 0.00 -0.12; Cu -5.06 -0.01 -0.12; Ti 1.19 -2.14 4.44; Ti 4.54 0.82 2.17; Cu -0.07 -2.84 -4.24; Ti -1.33 2.24 4.43; Cu 2.46 1.53 -4.24; Cu -2.59 1.53 -4.24; Cu 4.98 -1.40 -2.19; Cu 2.47 -2.84 -4.25; Cu 3.72 -0.65 -4.24; Cu -2.60 -2.84 -4.25; Cu -5.13 -1.40 -2.18; Cu -3.87 -0.65 -4.25; Ti 3.72 -0.67 4.39; Ti -1.34 -3.60 4.40; Ti -3.87 0.78 4.40; Ti -5.57 0.82 2.17; Ti -3.86 -2.14 4.44; Cu -0.07 0.07 -6.30; Cu 1.19 -2.11 -6.31; Cu 2.46 0.07 -6.30; Cu -1.33 -2.11 -6.31; Cu 1.19 2.26 -6.31; Cu -2.59 0.07 -6.30; Cu -1.33 2.26 -6.31; Ti -0.50 0.79 6.82; Ti 2.03 -0.68 6.83; Ti -0.48 -2.13 6.83; Ti 2.05 2.24 6.83; Ti -3.02 -0.68 6.83; Cu 6.25 -0.65 -4.25; Cu 3.73 -2.11 -6.31; Cu -0.07 -4.30 -6.31; Cu -6.39 -0.65 -4.24; Cu -3.86 -2.12 -6.31; Ti -0.50 3.69 6.83; Ti -6.39 -0.67 4.39; Ti -3.01 2.24 6.83; Cu 4.98 0.07 -6.31; Cu -5.13 0.07 -6.31; Ti 4.56 0.79 6.83; Cu 1.19 0.80 -8.36; Cu -0.07 -1.39 -8.38; Cu -1.33 0.79 -8.38; Ti -5.55 0.79 6.83; Cu 2.46 -1.39 -8.38; Cu -2.60 -1.39 -8.38; Cu -0.07 2.99 -8.38; Ti 1.19 0.79 9.06; Ti -1.34 -0.67 9.06; Cu 1.19 -3.58 -8.38; Cu -1.34 -3.58 -8.36; Cu 3.72 0.79 -8.38; Cu -3.86 0.80 -8.36; Ti 1.19 -2.13 9.07; Ti -1.34 2.25 9.07; Ti 3.72 -0.67 9.06; Ti -1.34 -3.59 9.06; Cu 4.98 -1.39 -8.38; Ti -3.86 0.79 9.06; Cu -5.13 -1.39 -8.38; Ti -3.86 -2.13 9.07; Cu 1.19 -0.65 -10.43; Cu -0.05 1.51 -10.43; Cu -1.34 -0.67 -10.47; Cu -0.09 -2.86 -10.43; Cu 2.44 1.51 -10.43; Cu -2.62 1.51 -10.43; Cu 2.47 -2.87 -10.43; Ti -6.39 -0.67 9.06; Cu -2.58 -2.87 -10.43; Cu 3.72 -0.67 -10.47; Cu -3.86 -0.65 -10.43; Cu -0.07 0.05 11.31; Cu 2.46 0.06 11.31; Cu -1.34 -2.14 11.31; Cu 1.19 2.24 11.31; Cu -2.60 0.06 11.31; Cu 1.19 -2.13 11.51; Cu -1.34 2.25 11.51; Cu 3.71 -2.14 11.31; Cu -0.07 -4.32 11.31; Cu 6.25 -0.65 -10.43; Cu -6.39 -0.67 -10.47; Cu -3.86 -2.13 11.51; Cu 4.99 0.05 11.31; Cu -5.12 0.05 11.31"}, "run_times": ["relaxations with the learned potential PET-MAD, which propose the guest's sites, 3 runs (108 to 120 atoms): 90 to 174 s each on 16 vCPUs (AMD EPYC, Intel Xeon).", "r²SCAN relaxation, 7 runs (108 to 120 atoms): 104 to 851 s each on 8 vCPUs (AMD EPYC, Intel Xeon).", "r²SCAN single point, with a search for lower electronic states, in the DFT code, 3 runs (108 to 120 atoms): 27 to 114 s each on one H200.", "PBEsol stresses of the perfect crystal, for its lattice, in the DFT code (1 atoms): 4 s on 16 vCPUs (AMD EPYC).", "PBEsol single point, with a search for lower electronic states, in the DFT code, 2 runs (108 atoms): 322 to 393 s each on 8 vCPUs (AMD EPYC).", "RPBE stresses of the perfect crystal, for its lattice, in the DFT code (1 atoms): 5 s on 16 vCPUs (AMD EPYC).", "RPBE single point, with a search for lower electronic states, in the DFT code, 2 runs (108 atoms): 355 to 446 s each on 8 vCPUs (AMD EPYC).", "r²SCAN relaxation, 6 runs (120 to 121 atoms): 361 to 1,094 s each on 16 vCPUs (AMD EPYC, Intel Xeon).", "r²SCAN single point, with a search for lower electronic states, in the DFT code (120 atoms): 1,438 s on 16 vCPUs (AMD EPYC).", "r²SCAN single point, with a search for lower electronic states, in the DFT code, 9 runs (120 to 121 atoms): 41 to 126 s each on one H100.", "PBEsol single point, with a search for lower electronic states, in the DFT code, 4 runs (120 to 121 atoms): 23 to 66 s each on one H100.", "PBEsol single point, with a search for lower electronic states, in the DFT code, 2 runs (120 atoms): 21 to 34 s each on one H200.", "RPBE single point, with a search for lower electronic states, in the DFT code, 4 runs (120 to 121 atoms): 27 to 64 s each on one H100.", "RPBE single point, with a search for lower electronic states, in the DFT code, 2 runs (120 atoms): 23 to 28 s each on one H200.", "r²SCAN relaxation (120 atoms): 25 s on one H200.", "r²SCAN relaxation, 8 runs (120 to 121 atoms): 23 to 55 s each on one H100."]}